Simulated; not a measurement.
{"formula": "Mn2Pt9Ag", "space_group": "P4/mmm", "property": "magnetic ground state among collinear orders", "method": {"name": "r²SCAN", "program": "dft", "known_error": "On metals of V to Ni other than oxides and halides in our tests, it told rightly whether a magnet has a net moment or is an antiferromagnet in 82 of 96, made strong magnets' net moments 14% too large on average, and gave moments to 13 of 22 that have no magnetic order. Its competing phases and elements may have used any of our builds. Put on one zero, their energies agreed within 0.13 meV per atom in nine of ten, but about one magnetic run in fifty ended in another state."}, "notes": ["The moments are spins alone, and a site's is that within a sphere whose radius is about 0.4 of its atom's shortest bond.", "A label such as Pt2 counts that element's sites, in the structure's order.", "The values with spin–orbit coupling rest on a further run, with no atom moved and the spins started along c. All the others leave it out.", "Plain r²SCAN's moments in the antiferromagnetic metals that we tested were about right where the measured ones are large, but 1 to 2 μB too high where those are about 2 μB or less. Plain r²SCAN also gives moments, small or large, to many metals that have no magnetic order."], "caution": "Some of these results are doubtful; see the notes after them.", "structure": {"cell": {"a": 3.93, "c": 11.798}, "sites": [["Mn", "2g", 0, 0, 0.3341], ["Pt", "1c", 0.5, 0.5, 0], ["Pt", "2e", 0, 0.5, 0.5], ["Pt", "2h", 0.5, 0.5, 0.336], ["Pt", "4i", 0, 0.5, 0.1723], ["Ag", "1a", 0, 0, 0]], "relaxed_in": "r²SCAN", "starting_structure": "a calculated one from the Alexandria database"}, "values": {"magnetic_order": "antiferromagnetic", "kind_of_order_is_decided_in_this_method": true, "net_moment_μB_per_formula_unit": 0.0, "site_moments_μB": {"Mn": [4.07, -4.07], "Pt2": [0.24, -0.24], "Pt3": [0.23, -0.23], "Pt4": [0.14, -0.14]}, "with_spin_orbit": {"sizes_of_spin_moments_μB": {"Mn": 4.05, "Pt": {"from": 0.0, "to": 0.21}}}, "without_it_on_the_same_k_points": {"sizes_of_spin_moments_μB": {"Mn": 4.07, "Pt": {"from": 0.0, "to": 0.24}}}, "list_of_orders": [{"order": "the ground state's order (spins opposed in none of the Mn–Mn pairs at 3.92 Å, none at 5.55 Å and all at 7.91 Å)", "energy_meV_per_magnetic_atom": -3.3}, {"order": "parallel spins", "energy_meV_per_magnetic_atom": 0}, {"order": "spins opposed in 2/5 of the Mn–Mn pairs at 3.92 Å, half at 5.55 Å and none at 7.91 Å", "energy_meV_per_magnetic_atom": 5.5}, {"order": "spins opposed in 1/5 of the Mn–Mn pairs at 3.92 Å, half at 5.55 Å and none at 7.91 Å", "energy_meV_per_magnetic_atom": 7.1}, {"order": "spins opposed in all of the Mn–Mn pairs at 3.92 Å, none at 5.55 Å and all at 7.91 Å", "energy_meV_per_magnetic_atom": 110}]}, "ground_state": {"method": "r²SCAN", "program": "dft", "energy_above_hull_meV_per_atom": 20}, "notes_on_the_results": {"notes": ["By their coarse meshes of k-points, the list's energies can be several meV off.", "Spins are parallel out to 7.86 Å, and opposed in all of the Mn–Mn pairs at 7.88 Å and in none at 8.79 Å. The spins form (001) layers 3.9 to 7.9 Å apart, two up and two down.", "This is the lowest state found from 13 collinear starts. The list's distances and energies, per Mn, are from rougher runs with fewer k-points, on the structure relaxed from parallel spins. With the two compared states relaxed and with the full k-points, this state lies 14.5 meV per Mn below parallel spins. The list leaves out further states, from +7.3 up."]}}